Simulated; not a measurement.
{"material": "amorphous SiO₂/largely crystalline HfO₂ with an oxide layer of 75% V and 25% Lu", "family": "dipole layers between amorphous silica and largely crystalline hafnia", "design": {"dopant": "Lu", "codopant": "V", "share": 75}, "added_cations_1e14_per_cm2": {"Lu": 1.81, "V": 5.44}, "method": "Learned potentials made this structure. NEP89 quenched the two films, and PET-MAD relaxed them, and then, with every mass set to 25 u, melted the middle of the stack at 5000 K, held it at 3200 K for 4.5 ps, cooled it to 1400 K in 9 ps and then to 100 K, and relaxed it. r²SCAN at 500 eV (PAW, Γ point, dipole correction) then relaxed it for up to 12 steps, towards 0.12 eV/Å. Atoms tagged 0 stayed where the potentials put them, and those tagged 2 moved as one body. The undoped stacks' and crystalline oxides' values were calculated beforehand in the DFT code, with the same PAW files. A threshold shift is the vacuum step of a blank, which is the same stack with a layer of HfO₂, less this stack's.", "check_against_measurements": "This method missed its check: for six elements, differences between mean shifts were 0.32 V off, where 0.25 was allowed and predicting no change gives 0.44. That supports a large change's direction, and not its size. The other quantities are unchecked. No measured shift was compared for Lu. No measured shift was compared for V.", "limits": "There is no silicon channel, gate metal or fixed charge, and the layer was put at the interface by hand. The potentials have no explicit long-range electrostatics. PET-MAD's energies favour large dipoles more than r²SCAN's do, so it probably exaggerates differences between layers. The slab's free faces can set its gap. The melt's height is fixed by an assumed volume for each oxide, which the added thickness mostly repeats.", "note": "This is one small glass. Its step scatters from glass to glass by 0.6 to 1.2 V, depending on the layer, so only the mean of many is a prediction. A state's shares are as the DFT code divides it among the atoms, and another division would give other shares.", "zero_of_the_shifts": "The blank only adds HfO₂ to HfO₂, which should shift nothing, yet its vacuum step lies 0.26 ± 0.05 V from that of the stack with no layer, for an unknown cause. So the zero of these shifts is unsure by about that much, and those from the blank were mostly more negative than the measured ones. This layer's mean shift is negative from the blank and positive from the stack with no layer, so the calculation doesn't show which way it moves a threshold.", "threshold_shift_of_all_cells_V": {"mean": -0.112, "standard_error": 0.066, "cells": 127, "mean_from_the_stack_with_no_layer": 0.15}, "r2SCAN": {"vacuum_step_hafnia_less_silica_eV": -1.28, "slab_gap_eV": 2.256, "highest_filled_state_shares": {"O": 0.94, "Si": 0.0, "Hf": 0.05, "V": 0.01, "Lu": 0.0}, "lowest_empty_state_shares": {"O": 0.23, "Si": 0.0, "Hf": 0.03, "V": 0.73, "Lu": 0.0}, "threshold_shift_V": 0.33, "largest_force_left_eV_per_angstrom": 0.105, "dopants": {"Lu": {"effective_coordination_number": 5.29, "oxygen_bond_angstrom": 2.209, "share_of_its_oxygens_on_Si": 0.5, "share_of_its_oxygens_on_Hf": 0.3}, "V": {"effective_coordination_number": 3.79, "oxygen_bond_angstrom": 1.722, "share_of_its_oxygens_on_Si": 0.21, "share_of_its_oxygens_on_Hf": 0.5}}, "Si_O_Si_bridges": 43, "oxygens_on_one_Si": 10, "O_O_bonds": 0}, "structure_from_the_learned_potentials": {"cell_angstrom": [10.5, 10.5, 30.0], "elements": "O O O O Si O O Si O O O Si O O Si O O Si O O O O O O O O O O Si O Si O Si O O Si O Si O O O O Si O Si O O Si O O Si Si Si O O Si O O O O O Si Si O Si Si O Si Si Si O O O O O O O O O O Hf Hf Hf Hf Hf O Hf O O Hf Hf O O O O O O O O Hf O O O Hf Hf O Hf O O Hf Hf O Hf O O Hf O O O O O O Hf O O Hf Hf Hf O O Hf Hf Hf O Hf O O O O O O O O O O V V O O Lu O O O V Lu O V O O O V O O O O O O V O O", "tags": "01000010101100001000110010110110011101110110101010101000111111100011011021212121222121112212122222112212122111122221211112211211211122221111122111111111111111111111111111", "positions_angstrom": [[1.927, 1.31, 7.783], [8.096, 8.555, 12.298], [3.949, 4.829, 6.012], [0.362, 1.265, 5.662], [1.901, 1.433, 6.15], [4.692, 8.739, 5.528], [4.43, 8.021, 12.281], [2.369, 4.428, 6.142], [9.45, 10.147, 17.16], [0.579, 6.617, 7.586], [10.439, 8.302, 10.202], [4.041, 8.188, 13.838], [9.398, 4.539, 7.363], [5.057, 4.369, 8.213], [8.849, 8.543, 6.208], [2.846, 0.21, 5.636], [9.283, 3.267, 13.012], [0.757, 1.27, 8.9], [10.086, 7.746, 5.486], [2.122, 8.178, 6.007], [8.717, 0.714, 12.18], [9.45, 6.151, 12.424], [7.41, 8.107, 5.575], [7.438, 3.297, 8.588], [2.903, 3.709, 10.318], [5.612, 6.641, 6.822], [5.032, 7.946, 9.708], [2.568, 8.386, 10.354], [5.364, 5.053, 6.782], [1.481, 9.946, 12.029], [3.954, 4.643, 11.158], [6.166, 9.104, 7.646], [8.04, 3.655, 7.111], [1.072, 4.236, 12.005], [0.372, 4.971, 9.693], [8.97, 8.315, 9.433], [9.86, 1.13, 8.095], [8.366, 1.885, 13.288], [5.917, 6.57, 16.919], [0.668, 2.433, 9.995], [2.357, 2.89, 5.588], [8.243, 9.693, 9.968], [8.1, 6.972, 11.825], [6.804, 4.389, 6.301], [1.29, 3.843, 10.448], [1.598, 4.3, 7.598], [2.11, 1.208, 13.933], [5.981, 8.136, 6.338], [5.693, 2.186, 10.151], [1.528, 5.65, 5.387], [5.188, 0.839, 10.893], [9.491, 1.085, 6.508], [5.972, 3.572, 9.351], [8.904, 10.156, 6.056], [3.611, 9.394, 7.834], [0.962, 7.053, 6.069], [3.059, 7.058, 14.447], [1.107, 10.408, 9.582], [8.247, 7.045, 10.17], [3.839, 0.91, 11.826], [5.538, 4.501, 10.665], [7.86, 9.985, 11.544], [3.896, 7.62, 10.809], [8.875, 8.168, 7.782], [4.966, 9.235, 8.725], [0.256, 5.11, 8.101], [3.449, 6.101, 10.749], [1.227, 9.212, 10.593], [3.306, 9.262, 6.234], [2.684, 0.258, 12.776], [4.81, 0.036, 9.581], [8.444, 2.309, 6.288], [2.564, 6.717, 24.551], [2.486, 0.366, 20.909], [2.559, 1.468, 24.554], [4.394, 0.382, 19.056], [6.061, 9.157, 24.609], [9.561, 2.974, 21.025], [4.308, 1.508, 22.599], [6.075, 0.382, 21.015], [9.562, 5.346, 23.079], [4.312, 2.761, 24.183], [0.813, 8.009, 24.181], [7.793, 7.042, 20.475], [7.81, 8.01, 24.181], [0.989, 6.24, 18.799], [0.93, 7.26, 20.442], [9.581, 0.458, 20.709], [7.811, 1.51, 22.598], [0.812, 2.76, 24.182], [0.952, 1.924, 20.516], [2.562, 9.158, 24.613], [3.517, 2.984, 18.652], [0.813, 4.231, 22.793], [0.808, 1.509, 22.597], [2.562, 3.909, 24.611], [9.56, 6.714, 24.551], [7.809, 6.76, 22.596], [6.228, 3.839, 17.302], [2.66, 9.71, 18.984], [6.06, 6.717, 24.551], [9.562, 3.906, 24.604], [2.75, 8.263, 20.464], [2.564, 0.096, 23.084], [9.316, 9.6, 19.132], [6.061, 1.468, 24.554], [6.061, 5.346, 23.08], [7.591, 0.413, 18.998], [9.67, 5.559, 20.934], [4.165, 7.649, 16.632], [4.118, 1.828, 20.486], [7.811, 9.483, 22.793], [6.062, 0.097, 23.084], [9.562, 9.154, 24.604], [6.062, 3.908, 24.608], [7.744, 1.699, 20.507], [4.309, 6.758, 22.594], [4.46, 8.34, 18.576], [6.12, 5.638, 20.949], [8.024, 5.557, 19.124], [5.892, 2.862, 20.395], [4.311, 4.231, 22.794], [4.311, 8.008, 24.181], [4.406, 5.475, 19.053], [5.145, 8.308, 14.995], [7.812, 2.761, 24.182], [6.02, 9.625, 19.389], [6.269, 4.442, 19.199], [4.312, 9.481, 22.794], [2.543, 5.761, 20.872], [2.46, 4.944, 18.518], [4.302, 6.903, 20.495], [9.563, 0.096, 23.082], [0.815, 9.482, 22.795], [2.562, 5.346, 23.081], [7.811, 4.233, 22.792], [2.521, 2.949, 20.95], [2.814, 9.364, 16.764], [2.041, 3.74, 16.728], [9.513, 8.107, 20.648], [2.985, 6.061, 16.877], [9.562, 1.464, 24.554], [0.81, 6.757, 22.597], [3.586, 1.445, 16.402], [6.886, 2.454, 13.182], [6.189, 5.071, 16.116], [2.004, 10.428, 15.39], [6.32, 10.496, 11.668], [6.876, 6.135, 12.348], [6.13, 4.409, 13.234], [7.418, 4.975, 15.008], [8.059, 3.22, 19.202], [9.346, 2.306, 17.164], [9.724, 1.076, 16.259], [2.734, 5.011, 14.881], [0.534, 4.985, 14.431], [10.234, 4.712, 13.027], [4.865, 4.695, 15.086], [0.508, 3.685, 19.159], [3.311, 9.674, 13.878], [9.475, 4.207, 19.778], [5.986, 8.155, 20.763], [0.818, 9.504, 14.948], [1.065, 1.203, 16.253], [0.765, 8.996, 19.075], [7.671, 8.401, 18.903], [8.877, 1.264, 14.703], [2.547, 2.193, 17.37], [1.671, 1.127, 18.679], [3.959, 4.43, 12.746]]}, "structure_after_r2SCAN": {"cell_angstrom": [10.5, 10.5, 30.0], "elements": "O O O O Si O O Si O O O Si O O Si O O Si O O O O O O O O O O Si O Si O Si O O Si O Si O O O O Si O Si O O Si O O Si Si Si O O Si O O O O O Si Si O Si Si O Si Si Si O O O O O O O O O O Hf Hf Hf Hf Hf O Hf O O Hf Hf O O O O O O O O Hf O O O Hf Hf O Hf O O Hf Hf O Hf O O Hf O O O O O O Hf O O Hf Hf Hf O O Hf Hf Hf O Hf O O O O O O O O O O V V O O Lu O O O V Lu O V O O O V O O O O O O V O O", "tags": "01000010101100001000110010110110011101110110101010101000111111100011011021212121222121112212122222112212122111122221211112211211211122221111122111111111111111111111111111", "positions_angstrom": [[1.927, 1.31, 7.783], [8.138, 8.602, 12.287], [3.949, 4.829, 6.012], [0.362, 1.265, 5.662], [1.901, 1.433, 6.15], [4.692, 8.739, 5.528], [4.516, 8.132, 12.252], [2.369, 4.428, 6.142], [9.602, 10.294, 17.128], [0.579, 6.617, 7.586], [10.46, 8.305, 10.195], [4.186, 8.334, 13.815], [9.398, 4.539, 7.363], [5.057, 4.369, 8.213], [8.849, 8.543, 6.208], [2.846, 0.21, 5.636], [9.343, 3.326, 13.005], [0.757, 1.27, 8.9], [10.086, 7.746, 5.486], [2.122, 8.178, 6.007], [8.771, 0.764, 12.13], [9.483, 6.195, 12.422], [7.41, 8.107, 5.575], [7.438, 3.297, 8.588], [2.926, 3.753, 10.312], [5.612, 6.641, 6.822], [5.035, 7.934, 9.684], [2.591, 8.404, 10.369], [5.364, 5.053, 6.782], [1.494, 9.964, 12.026], [3.975, 4.661, 11.181], [6.166, 9.104, 7.646], [8.04, 3.655, 7.111], [1.095, 4.28, 11.992], [0.376, 4.973, 9.69], [8.988, 8.33, 9.429], [9.86, 1.13, 8.095], [8.445, 1.924, 13.254], [6.075, 6.679, 16.816], [0.701, 2.439, 9.998], [2.357, 2.89, 5.588], [8.273, 9.717, 9.951], [8.131, 7.016, 11.823], [6.804, 4.389, 6.301], [1.31, 3.858, 10.44], [1.598, 4.3, 7.598], [2.116, 1.274, 13.874], [5.981, 8.136, 6.338], [5.687, 2.201, 10.127], [1.528, 5.65, 5.387], [5.211, 0.856, 10.88], [9.491, 1.085, 6.508], [5.978, 3.586, 9.348], [8.904, 10.156, 6.056], [3.611, 9.394, 7.834], [0.962, 7.053, 6.069], [3.26, 7.182, 14.464], [1.108, 10.41, 9.58], [8.262, 7.066, 10.169], [3.85, 0.943, 11.783], [5.558, 4.513, 10.671], [7.9, 10.028, 11.525], [3.928, 7.655, 10.824], [8.875, 8.168, 7.782], [4.966, 9.235, 8.725], [0.256, 5.11, 8.101], [3.478, 6.137, 10.836], [1.241, 9.221, 10.594], [3.306, 9.262, 6.234], [2.694, 0.311, 12.739], [4.84, 0.031, 9.582], [8.444, 2.309, 6.288], [2.756, 6.975, 24.496], [2.674, 0.617, 20.855], [2.752, 1.726, 24.499], [4.574, 0.579, 19.003], [6.254, 9.415, 24.555], [9.748, 3.22, 21.008], [4.501, 1.765, 22.545], [6.26, 0.621, 20.955], [9.755, 5.604, 23.025], [4.504, 3.018, 24.129], [1.006, 8.267, 24.127], [7.984, 7.261, 20.421], [8.003, 8.268, 24.126], [1.195, 6.446, 18.781], [1.132, 7.502, 20.398], [9.782, 0.7, 20.657], [8.004, 1.768, 22.544], [1.005, 3.017, 24.128], [1.14, 2.143, 20.464], [2.755, 9.415, 24.558], [3.723, 3.158, 18.554], [1.006, 4.489, 22.739], [1.0, 1.766, 22.543], [2.755, 4.166, 24.556], [9.753, 6.972, 24.497], [8.002, 7.017, 22.542], [6.405, 3.967, 17.276], [2.851, 9.908, 18.909], [6.253, 6.974, 24.497], [9.755, 4.163, 24.55], [2.962, 8.499, 20.405], [2.757, 0.354, 23.03], [9.5, 9.81, 19.105], [6.254, 1.725, 24.499], [6.254, 5.604, 23.026], [7.786, 0.625, 18.961], [9.845, 5.794, 20.878], [4.347, 7.797, 16.586], [4.306, 2.046, 20.417], [8.004, 9.74, 22.739], [6.254, 0.354, 23.029], [9.755, 9.412, 24.55], [6.255, 4.166, 24.554], [7.924, 1.922, 20.453], [4.502, 7.015, 22.54], [4.672, 8.515, 18.51], [6.313, 5.873, 20.888], [8.205, 5.766, 19.068], [6.08, 3.09, 20.331], [4.504, 4.488, 22.739], [4.504, 8.266, 24.127], [4.586, 5.655, 19.026], [5.298, 8.526, 14.954], [8.005, 3.018, 24.127], [6.212, 9.835, 19.339], [6.452, 4.661, 19.145], [4.504, 9.738, 22.74], [2.74, 6.004, 20.841], [2.634, 5.125, 18.5], [4.497, 7.125, 20.438], [9.756, 0.353, 23.027], [1.008, 9.74, 22.74], [2.755, 5.603, 23.026], [8.004, 4.49, 22.738], [2.711, 3.199, 20.836], [2.979, 9.518, 16.736], [2.171, 3.912, 16.699], [9.702, 8.331, 20.609], [3.16, 6.211, 16.856], [9.755, 1.721, 24.5], [1.003, 7.014, 22.542], [3.704, 1.618, 16.286], [6.958, 2.475, 13.162], [6.338, 5.156, 16.053], [2.106, 10.532, 15.37], [6.359, 10.537, 11.656], [6.895, 6.195, 12.34], [6.191, 4.429, 13.203], [7.545, 5.013, 14.92], [8.268, 3.43, 19.143], [9.47, 2.464, 17.065], [9.856, 1.204, 16.202], [2.849, 5.141, 14.888], [0.625, 5.073, 14.414], [10.288, 4.774, 13.035], [4.979, 4.753, 15.072], [0.665, 3.883, 19.093], [3.371, 9.771, 13.846], [9.652, 4.418, 19.743], [6.17, 8.391, 20.724], [0.926, 9.566, 15.005], [1.193, 1.333, 16.211], [0.956, 9.219, 19.054], [7.86, 8.607, 18.862], [8.992, 1.297, 14.65], [2.715, 2.368, 17.312], [1.849, 1.331, 18.622], [3.996, 4.432, 12.766]]}, "run_times": ["melt and quench of 2 cells with the learned potential PET-MAD, 64 runs (170 atoms): 2,165 to 5,495 s each on 4 vCPUs (AMD EPYC, Intel Xeon).", "r²SCAN relaxation, 128 runs (170 atoms): 115 to 897 s each on 16 vCPUs (AMD EPYC, Intel Xeon).", "HSE06 single point, 4 runs (170 atoms): 672 to 1,406 s each on 16 vCPUs (AMD EPYC, Intel Xeon)."]}